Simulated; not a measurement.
{"formula": "Pd8PtTe2", "space_group": "C2/m", "property": "electric field gradients and quadrupole couplings", "method": {"name": "r²SCAN", "program": "our DFT code", "known_error": "These runs use's own PAW data, which differ from the ground state's."}, "notes": ["The gradients are for atoms at rest. Vzz is the tensor's principal value of largest size. A coupling is the size of eQVzz/h, for the isotope's tabulated quadrupole moment Q (Stone, IAEA, INDC(NDS)-0833, 2021). A site's number counts its element's sites in the structure's order.", "Spin–orbit coupling is left out, which can move the gradients at and beside Pt and Te. In our tests it moved some heavy elements' by next to nothing, and Bi's in Bi₂Se₃ by over half.", "We haven't compared a gradient at Pt with measurement, so the known error doesn't cover it."], "caution": "Some of these results are doubtful; see the notes after them.", "values": {"sites": {"Pd1": {"Vzz_1e21_V_per_m2": -4.18, "asymmetry": 0.08, "isotope": "105Pd", "quadrupole_coupling_size_MHz": 66.7, "highest_NQR_line_MHz": 20.0}, "Pd2": {"Vzz_1e21_V_per_m2": -3.67, "asymmetry": 0.93, "isotope": "105Pd", "quadrupole_coupling_size_MHz": 58.6, "highest_NQR_line_MHz": 15.7}, "Pd3": {"Vzz_1e21_V_per_m2": -2.73, "asymmetry": 0.98, "isotope": "105Pd", "quadrupole_coupling_size_MHz": 43.6, "highest_NQR_line_MHz": 11.6}, "Pd4": {"Vzz_1e21_V_per_m2": 5.37, "asymmetry": 0.11, "isotope": "105Pd", "quadrupole_coupling_size_MHz": 85.7, "highest_NQR_line_MHz": 25.7}, "Pt": {"Vzz_1e21_V_per_m2": 6.44, "asymmetry": 0.34, "Vzz_axis": "along b"}, "Te": {"Vzz_1e21_V_per_m2": -5.46, "asymmetry": 0.85}}}, "structure": {"cell": {"a": 15.275, "b": 4.064, "c": 6.264, "beta": 108.9}, "sites": [["Pd", "4i", 0.0847, 0, 0.458], ["Pd", "4i", 0.1759, 0, 0.9362], ["Pd", "4i", 0.3632, 0, 0.7971], ["Pd", "4i", 0.4622, 0, 0.2539], ["Pt", "2a", 0, 0, 0], ["Te", "4i", 0.306, 0, 0.3388]], "relaxed_in": "r²SCAN", "starting_structure": "a calculated one from the Alexandria database"}, "ground_state": {"method": "r²SCAN", "program": "our DFT code", "energy_above_hull_meV_per_atom": 29, "magnetic_order": "none"}, "notes_on_the_results": {"notes": ["At Pt, a coarser mesh of k-points changes the gradient by 7%.", "By Löwdin's projections in our DFT code, Pt's d orbitals hold 9.07 electrons, and dxy + dx²−y² − (dxz + dyz)/2 − dz² is +0.09, with z along the axis of Vzz. These counts move charge from anions to cations, so they compare only between sites with like neighbours, and to about 0.03 electron. A positive imbalance makes Vzz more positive, but uneven p orbitals, which aren't counted, often outweigh it.", "The gradient at Pd1, Pd2, Pd3, Pd4 and Pt is what is left of large parts that cancel. In our repeats of gradients over 0.3 × 10²¹ V/m² that passed our other checks, our DFT code's and VASP's sizes differed by over a quarter at 3 of 36 sites of Pd.", "At Pd1, Pd2, Pd3, Pd4 and Te, a coarser mesh of k-points may change the gradient by up to a quarter, or by 0.04 × 10²¹ V/m² where it is small.", "Where the asymmetry is near 1, Vzz's sign and axis say little."]}, "run_times": {"this_property": ["Our DFT code, r²SCAN single point with electric field gradients (11 atoms, 1,080 k-points): 3.6 min on 16 vCPUs (Intel Xeon).", "Our DFT code, r²SCAN single point with electric field gradients on a coarser k-mesh as a check (11 atoms, 512 k-points): 67 s on 4 vCPUs (Intel Xeon).", "Our DFT code, r²SCAN single point (11 atoms, 512 k-points): 15 s on 16 vCPUs (AMD EPYC).", "Together these used 66 vCPU-minutes."]}}